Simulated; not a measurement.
{"formula": "Cd2BeO3", "space_group": "Cmc2_1", "property": "point defect", "of": {"defect": "interstitial O"}, "method": {"name": "r²SCAN supercell at one k-point, searched from several starting structures in PBEsol, corrected for its size, and set against HSE06's band edges", "program": "VASP 6.6.1, with our DFT code for the band edges and the permittivity, and pydefect 0.10.1 for the correction"}, "notes": ["Charges from +2 to −2 were calculated, in a supercell of 72 atoms whose images lie 9.9 Å apart. There, at one mean-value k-point, away from Γ, VASP relaxed 16 defect structures with PBEsol, and then, with r²SCAN, the best at each charge that the defect held. A relaxation stops, often at its first step in the second functional, once it is predicted to gain under 4 meV more in the first or 8 meV in the second, and that gain is counted. One that runs out of steps may have up to 50 meV left. The size correction (after Kumagai and Oba) uses a static permittivity of 9.6 to 14.1 by axis.", "Each charge's spin was chosen at a k-point that splits degenerate levels, and in PBEsol unless another came close there, so a higher one may be the true one. Only its likeliest places were calculated, so a lower one may have been missed. Only the nearest neighbours are listed, so longer bonds may be left out.", "The remaining notes are on the crystal's structure and ground state.", "The gap of an oxide of Zn, Cd, In or tetravalent Sn in r²SCAN is often half the real one."], "caution": "Some of these results are doubtful; see the notes after them.", "structure": {"cell": {"a": 10.066, "b": 5.78, "c": 4.972}, "sites": [["Cd", "8b", 0.1554, 0.186, 0], ["Be", "4a", 0, 0.3484, 0.4795], ["O", "4a", 0, 0.4127, 0.1562], ["O", "8b", 0.1367, 0.1936, 0.5453]], "relaxed_in": "r²SCAN", "starting_structure": "a calculated one from the Alexandria database"}, "values": {"host_band_gap_eV": 2.15, "stable_charges": [1, 0], "transition_levels": [{"charges": "+1/0", "above_valence_band_eV": 0.78, "below_conduction_band_eV": 1.36}], "formation_energy_with_fermi_level_at_valence_band_top_eV": {"+2": 2.39, "+1": 1.85, "0": 2.63, "-1": 5.35, "-2": 7.66}, "formation_energy_with_fermi_level_in_mid_gap_eV": 2.63, "growth_for_these_energies": {"favours_the_defect": "most", "chemical_potentials_from_elements_at_0_K_eV": {"O": -1.1}, "in_equilibrium_with": ["the phases into which the crystal would decompose, in its place", "O₂ gas at 1000 K and 1 bar"]}, "opposite_growth": {"chemical_potentials_from_elements_at_0_K_eV": {"O": -2.51}, "in_equilibrium_with": ["the phases into which the crystal would decompose, in its place", "elemental Cd", "solid CdO from the Materials Project"], "adds_to_formation_energy_eV": 1.41}, "unpaired_electrons": {"+1": 1, "0": 0}, "capture_of_a_carrier": {"charge_before": 1, "captures": "electron", "zero_phonon_line_eV": 1.36, "relaxation_energy_eV": 0.69, "mean_phonon_energy_meV": 97, "huang_rhys_factor": 7.2, "classical_barrier_to_nonradiative_capture_eV": 0.16, "emission_peak_if_radiative_eV": 0.67, "emission_width_at_300_K_eV": 0.63}}, "ground_state": {"method": "r²SCAN", "program": "our DFT code", "energy_above_hull_meV_per_atom": 82, "magnetic_order": "none"}, "notes_on_the_results": {"notes": ["Aligned by the mean electrostatic potential, HSE06's valence-band top lies 0.73 eV below r²SCAN's, and its conduction-band bottom 0.23 eV above r²SCAN's, whose gap is 1.19 eV with the supercell's settings. Unless it is said below, a deep level stays put while those edges move, so its depth changes by that edge's shift.", "At a charge of 0, it has 1 O at 1.47 Å. At a charge of +1, with one unpaired electron and 61% of the atoms' spin on two O, it has 1 O at 1.37 Å, and one Cd atom has moved 0.7 Å away from it.", "At a charge of +2 it or the atoms near it can rearrange, but the best such structure that was found misses being stable by 0.54 eV where it comes nearest: it has 2 O at 1.51 Å.", "These energies put the crystal 82 meV per atom above its competing phases of other formulas, so it is taken as level with them, which narrows the chemical potentials' range or fixes them. From its element at 0 K, whatever else that would form, it costs 1.10 eV less.", "At a charge of +1 the defect can capture an electron from the conduction-band bottom, which frees 1.36 eV. The atoms then move, by 2.3 amu^½ Å in mass-weighted distance, and give 0.69 eV to phonons, so the emission peaks at 0.67 eV. Of that relaxation, 0.26 eV is the correction for the cell's size, mostly for the ions' polarisation beyond it. The motion and its forces are only those within the cell. By the forces that set off that motion, the phonons' mean energy is 97 meV, and so the Huang–Rhys factor is 7.2. That makes the band 0.61 eV wide at half its height in the cold, and 0.63 eV at 300 K. The two states' parabolas cross 0.16 eV up, which is the classical barrier to capture without light. Any error in HSE06's gap passes into these energies. Stiff modes rule the phonons' mean energy, so the Huang–Rhys factor is a lower bound. In our tests in GaN, this method's emission peaks were 0.15 to 0.9 eV too low.", "O₂ is taken as no richer than at 1000 K and 1 bar, and all else is at 0 K. No growth is in equilibrium with so unstable a crystal. Its own atoms' chemical potentials are on average 0.08 eV higher than those that are used, and one element's may be many times that, which would shift the formation energies, but not the levels."], "on_the_method": {"known_error": "This sort of defect wasn't checked systematically, but donors' levels deeper than 0.1 eV were 0.4 eV from measured ones on average, and anion vacancies' 0.6 eV; formation energies were 0.5 eV off for Schottky and Frenkel pairs, nearly all in halides, and a like calculation of neutral oxygen vacancies was 0.8 eV off."}}, "run_times": {"this_property": ["Our DFT code, r²SCAN single point (12 atoms, 72 k-points): 12 s on 4 vCPUs (Intel Xeon Platinum 8259CL).", "Our DFT code, HSE06 single point with band energies (12 atoms, 150 k-points, bands at 3 k-points): 47 s on 16 vCPUs (AMD EPYC).", "Our DFT code, r²SCAN single point with band energies (12 atoms, 150 k-points, bands at 4 k-points): 7 s on 4 vCPUs (AMD EPYC 9R45).", "Our DFT code, r²SCAN DFPT Γ-point phonons, permittivity and Born charges with their ground state (12 atoms, 160 k-points, further k-points of its own for the field's response): 1.7 min on 16 vCPUs (AMD EPYC).", "pydefect, finite-size charge corrections, 16 runs: 2 to 5 s each on 4 vCPUs, summing to 48 s.", "Its runs, timed or not, include those on the perfect crystal, and any on an element, but not those behind its hull of competing phases."]}}